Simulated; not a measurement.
{"formula": "MgNiCu2", "space_group": "P4/mmm", "property": "relaxed structure and formation energy", "method": {"name": "r²SCAN", "program": "dft", "known_error": "On alloys and other crystals with few anions or none in our tests, it missed measured formation enthalpies by 0.05 eV per atom and volumes by 1.5% on average. Its competing phases and elements may have used any of our builds. Put on one zero, their energies agreed within 0.13 meV per atom in nine of ten, but about one magnetic run in fifty ended in another state."}, "notes": ["A learned potential took the relaxation's first steps, and DFT finished it. No distortion of lower symmetry was looked for, except any that an order of spins or orbitals brings, so the crystal may be unstable against one.", "The hull is built from a list of measured and predicted phases of these elements, in the same method. Most of those were relaxed by a learned potential and then loosely by DFT, which in a few left the potential's cell as it was.", "In our tests the cohesive energies of 22 transition metals missed by 0.4 eV per atom on average, and a compound carries its elements' errors in proportion.", "The states at the Fermi level are averaged over about 0.1 eV.", "The formation energy is relative to hcp Mg, ferromagnetic fcc Ni and fcc Cu.", "Our list of phases has no other structure of this formula, so none was compared."], "structure": {"cell": {"a": 3.644, "c": 3.719}, "sites": [["Mg", "1a", 0, 0, 0], ["Ni", "1c", 0.5, 0.5, 0], ["Cu", "2e", 0, 0.5, 0.5]], "relaxed_in": "r²SCAN", "before_relaxation": {"source": "a calculated one from the Alexandria database", "space_group": "P4/mmm", "cell": {"a": 3.702, "c": 3.743}, "sites": [["Mg", "1a", 0, 0, 0], ["Ni", "1c", 0.5, 0.5, 0], ["Cu", "2e", 0, 0.5, 0.5]]}}, "values": {"formation_energy_eV_per_atom": -0.058, "energy_above_hull_meV_per_atom": 53, "cohesive_energy_eV_per_atom": 3.6, "band_gap_eV": 0.0, "states_at_fermi_level_per_eV_per_atom": 0.23, "unenhanced_sommerfeld_coefficient_mJ_per_K2_per_mol_of_atoms": 0.54, "density_g_per_cm3": 7.06, "volume_Å3_per_atom": 12.35, "magnetic_order": "none", "dimensions_of_bonding": 3, "is_polar": false, "nearest_neighbours_Å": {"Cu–Cu": 2.58, "Mg–Ni": 2.58}, "neighbours": {"Mg": "4 Ni at 2.58 Å and 8 Cu at 2.60 Å [cuboctahedron]", "Ni": "4 Mg at 2.58 Å and 8 Cu at 2.60 Å [cuboctahedron]", "Cu": "4 Cu at 2.58 Å, 4 Mg at 2.60 Å and 4 Ni at 2.60 Å [cuboctahedron]"}, "shortest_distances_of_other_pairs_Å": {"Mg–Mg": 3.64, "Ni–Ni": 3.64}, "lowest_mixture_of_other_formulas": [{"formula": "Mg2NiCu3", "space_group": "R-3m", "share_of_atoms": 0.5, "formation_energy_eV_per_atom": -0.137, "structure_is_from": "Alexandria"}, {"formula": "MgNi2", "space_group": "P6_3/mmc", "share_of_atoms": 0.25, "formation_energy_eV_per_atom": -0.167, "structure_is_from": "the Materials Project"}, {"formula": "Cu", "share_of_atoms": 0.25}], "energy_above_that_mixture_meV_per_atom": 53}, "notes_on_the_results": {"notes": ["The relaxed crystal is itself among the listed phases, one built by analogy.", "No lower state came from starting with parallel spins."]}, "run_times": {"relaxation_and_ground_state": ["The learned potential PET-OMat, first guess at the structure, which DFT may not use (4 atoms): 13 s on 4 vCPUs (AMD EPYC).", "r²SCAN single point, 4 runs (4 atoms): from 5 s (600 k-points, light settings) to 7 s (600 k-points, spin-polarised, light settings) on 4 vCPUs (AMD EPYC), summing to 25 s.", "r²SCAN relaxation (4 atoms, 686 k-points, 7 steps): 12 s on 4 vCPUs (AMD EPYC).", "r²SCAN relaxation (4 atoms, 4,056 k-points, 6 steps): 12 s on 16 vCPUs (AMD EPYC).", "r²SCAN single point with band energies (4 atoms, 864 k-points, bands at 370 k-points): 10 s on 4 vCPUs (AMD EPYC).", "Together these used 7.2 vCPU-minutes."]}}